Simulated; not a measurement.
{"formula": "In3Al5O12", "space_group": "Ia-3d", "property": "surface energy and band edges", "of": {"face": "(1 1 0)", "termination": "half a plane of Al, with O at 0.20 Å beneath it as cut"}, "method": {"name": "r²SCAN on a slab, with HSE06 for the band edges that are marked so", "program": "dft", "known_error": "In our tests on ten faces, ionisation energies were on average 0.4 eV off in HSE06 and 0.8 in r²SCAN, and up to 1.1 and 1.7 too low (MgO), and seven faces' affinities 0.3 and 0.4 eV off on average, and up to 0.9 and 1.2; the surface energy is untested."}, "notes": ["The band edges are the crystal's own, and leave out the face's states in the gap.", "The cut leaves half of one plane on each side, and a face that ends in a whole plane can have very different values.", "The cut breaks 16.2 Al–O (1.76 to 1.91 Å) and 8.1 In–O (2.26 to 2.38 Å) bonds per nm², for the two new faces together.", "The slab is bare and stoichiometric. A learned potential (PET-OMat) chose its cut and starting positions, from which r²SCAN relaxed it, with its middle held. A reconstruction may have been missed.", "The remaining notes are on the crystal's structure and ground state.", "The gap in r²SCAN is typically 20 to 30% too narrow, by our tests."], "caution": "Some of these results are doubtful; see the notes after them.", "structure": {"cell": {"a": 11.834}, "sites": [["In", "24c", 0.125, 0, 0.25], ["Al", "16a", 0, 0, 0], ["Al", "24d", 0.375, 0, 0.25], ["O", "96h", 0.0287, 0.0521, 0.6499]], "relaxed_in": "r²SCAN", "starting_structure": "a calculated one from the Alexandria database", "slab": {"atoms": 240, "thickness_A": 25.1, "surface_cell": {"a": 10.25, "b": 10.25, "gamma": 109.5}}}, "values": {"surface_energy_J_per_m2": 1.97, "ionisation_energy_eV": 7.62, "electron_affinity_eV": 4.36, "ionisation_energy_hse06_eV": 8.36, "electron_affinity_hse06_eV": 4.15, "gap_at_face_eV": 1.92, "filled_surface_states_above_valence_top_eV": 1.35, "tensile_surface_stress_averaged_over_directions_N_per_m": -0.4, "outer_atoms_move_out_from_slab_middle_A": {"Al": {"least": -1.37, "greatest": -0.35}}}, "ground_state": {"method": "r²SCAN", "program": "dft", "energy_above_hull_meV_per_atom": 48, "magnetic_order": "none"}, "notes_on_the_results": {"notes": ["Relaxing forms new Al–O bonds of 1.77 Å in place of severed ones.", "It moves O atoms by up to 2.0 Å, so the values are of a face that has rearranged, and may no longer end as it was cut.", "The surface stress isn't converged with thickness: a thinner slab gives -0.1 N/m.", "Another cut of this face, which the learned potential puts about as low or lower, wasn't calculated to the end or failed a check."]}, "run_times": {"this_property": ["The learned potential PET-OMat, first guess at the structure, which DFT may not use (80 atoms): 13 s on 4 vCPUs (AMD EPYC).", "The learned potential PET-OMat, screening and relaxations of candidate slabs, 4 runs: from 9 s (at most 128 atoms) to 9.1 min (at most 200 atoms, 2 faces) on 16 vCPUs (AMD EPYC), summing to 16 min.", "r²SCAN single point, 11 runs: from 42 s (160 atoms, 4 k-points, cell with vacuum) to 21 min (240 atoms, 25 k-points, cell with vacuum) on 16 vCPUs, summing to 65 min.", "r²SCAN single point, 4 runs: from 30 s (80 atoms, 12 k-points) to 4.5 min (160 atoms, 4 k-points, cell with vacuum) on 4 vCPUs, summing to 9.1 min.", "r²SCAN single point (80 atoms, 275 k-points): 6 s on one H100 GPU.", "r²SCAN relaxation in a fixed cell (160 atoms, 4 k-points, cell with vacuum, 6 steps): 77 s on 16 vCPUs (Intel Xeon 6975P-C).", "r²SCAN relaxation in a fixed cell (160 atoms, 4 k-points, cell with vacuum, 7 steps): 6 s on one H100 GPU.", "r²SCAN relaxation in a fixed cell, 2 runs (240 atoms, 4 k-points, cell with vacuum): 2.6 min (11 steps) and 4.3 min (7 steps) on 16 vCPUs.", "r²SCAN single point with band energies, 2 runs (240 atoms, 4 k-points, bands at 14 k-points, cell with vacuum): 4.0 to 5.0 min each on 16 vCPUs (AMD EPYC).", "r²SCAN single point with band energies (80 atoms, 2×2×2 k-mesh, bands at 1 k-point): 12 s on 4 vCPUs (AMD EPYC).", "HSE06 single point with band energies (80 atoms, 2×2×2 k-mesh, bands at 1 k-point): 30 s on 32 vCPUs (Intel Xeon).", "HSE06 single point, 2 runs (160 atoms, 4 k-points, cell with vacuum): 5.1 to 6.3 min each on 16 vCPUs (AMD EPYC).", "Together these used 30 vCPU-hours and 12 s of an H100.", "These runs were for 4 cuts of its faces together."]}}